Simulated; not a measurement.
{"series": "Core levels after adsorption of AlHMe2 on Si(100)", "what_changes": "how the surface is ended", "about": "These values are gathered from the members' own records, and the series may have further members that aren't given here. A pair of members is compared in the methods that have both. The methods disagree on it if two put it in opposite orders, each by more than any stated margin, and it's otherwise too close to tell if one is within that margin. Signs are counted likewise. A percentage is null where the mean size is within the margin. Agreement between methods doesn't show that they're right.", "quantities": [{"quantity": "Al 2p3/2 binding energy from the clean face's vacuum level, in eV", "methods_and_checks": ["Plane-wave PAW DFT in VASP 6.6.1, as the difference of total energies with and without a core hole, corrected on a surface for the hole's periodic images. Each functional takes the same structure, which r²SCAN+rVV10 in our DFT code relaxed, mostly from a learned potential's proposal. Each element's binding energies are tied to one measured line, so the functionals' agreement on their size shows little, and it's their changes between members that test them. The runs have a frozen core, and on our test molecules r²SCAN's 2p shifts of Al, Si, P and S were on average 6 to 7% larger than all-electron PySCF's, by up to 0.6 eV, and some metals' were off by as large a share or more. A small shift whose initial- and final-state parts nearly cancel can be off by a larger one. A member with unlike atoms of an element gives the sort that its note names. Unless the quantity names an element, that atom can be of another element from one member to the next, as the one that binds comes first. Outside metals each face has its own zero, its vacuum level, so a change of binding energy between faces includes that of their potentials, and spectra wouldn't show it as it stands. Members can differ in their site and coverage, and their own records have the known errors."], "members": [{"member": "bare Si(100), with buckled dimers (p(2×2))", "note": "2p3/2 of Al in AlHMe2, bonded to H and 2 C, and to 3 Si of the surface; its own record has a doubt; its sort is unchecked against measurements. Its energy was slow to settle, probably as electrons drifted into a level that the hole pulls down, so every functional's value may include some or all of that transfer.", "HSE06": 79.75, "PBEsol": 79.41}, {"member": "Si(100)-(2×1), with one Cl on each dimer atom", "note": "2p3/2 of Al in AlHMe2, bonded to H and 2 C, and to Cl of the surface; its sort is unchecked against measurements", "r²SCAN": 78.04, "HSE06": 78.01, "PBEsol": 77.94}, {"member": "Si(100)-(2×1), with one OH and one H on each dimer, and every OH on the same side of the row", "note": "2p3/2 of Al in AlHMe2, bonded to H and 2 C, and to O of the surface; its sort is unchecked against measurements", "r²SCAN": 77.13, "HSE06": 77.06, "PBEsol": 77.04}]}, {"quantity": "shift from free AlHMe2's Al bonded to H and 2 C, in eV", "methods_and_checks": ["Plane-wave PAW DFT in VASP 6.6.1, as the difference of total energies with and without a core hole, corrected on a surface for the hole's periodic images. Each functional takes the same structure, which r²SCAN+rVV10 in our DFT code relaxed, mostly from a learned potential's proposal. Each element's binding energies are tied to one measured line, so the functionals' agreement on their size shows little, and it's their changes between members that test them. The runs have a frozen core, and on our test molecules r²SCAN's 2p shifts of Al, Si, P and S were on average 6 to 7% larger than all-electron PySCF's, by up to 0.6 eV, and some metals' were off by as large a share or more. A small shift whose initial- and final-state parts nearly cancel can be off by a larger one. A member with unlike atoms of an element gives the sort that its note names. Unless the quantity names an element, that atom can be of another element from one member to the next, as the one that binds comes first. Outside metals each face has its own zero, its vacuum level, so a change of binding energy between faces includes that of their potentials, and spectra wouldn't show it as it stands. Members can differ in their site and coverage, and their own records have the known errors."], "members": [{"member": "bare Si(100), with buckled dimers (p(2×2))", "note": "2p3/2 of Al in AlHMe2, bonded to H and 2 C, and to 3 Si of the surface; counted from free AlHMe2's Al bonded to H and 2 C; its own record has a doubt; its sort is unchecked against measurements. Its energy was slow to settle, probably as electrons drifted into a level that the hole pulls down, so every functional's value may include some or all of that transfer.", "HSE06": -0.01, "PBEsol": -0.36}, {"member": "Si(100)-(2×1), with one Cl on each dimer atom", "note": "2p3/2 of Al in AlHMe2, bonded to H and 2 C, and to Cl of the surface; counted from free AlHMe2's Al bonded to H and 2 C; its sort is unchecked against measurements", "r²SCAN": -1.77, "HSE06": -1.75, "PBEsol": -1.84}, {"member": "Si(100)-(2×1), with one OH and one H on each dimer, and every OH on the same side of the row", "note": "2p3/2 of Al in AlHMe2, bonded to H and 2 C, and to O of the surface; counted from free AlHMe2's Al bonded to H and 2 C; its sort is unchecked against measurements", "r²SCAN": -2.68, "HSE06": -2.69, "PBEsol": -2.74}]}, {"quantity": "C 1s binding energy from the clean face's vacuum level, in eV", "methods_and_checks": ["Plane-wave PAW DFT in VASP 6.6.1, as the difference of total energies with and without a core hole, corrected on a surface for the hole's periodic images. Each functional takes the same structure, which r²SCAN+rVV10 in our DFT code relaxed, mostly from a learned potential's proposal. Each element's binding energies are tied to one measured line, so the functionals' agreement on their size shows little, and it's their changes between members that test them. The runs have a frozen core, and on our test molecules r²SCAN's 2p shifts of Al, Si, P and S were on average 6 to 7% larger than all-electron PySCF's, by up to 0.6 eV, and some metals' were off by as large a share or more. A small shift whose initial- and final-state parts nearly cancel can be off by a larger one. A member with unlike atoms of an element gives the sort that its note names. Unless the quantity names an element, that atom can be of another element from one member to the next, as the one that binds comes first. Outside metals each face has its own zero, its vacuum level, so a change of binding energy between faces includes that of their potentials, and spectra wouldn't show it as it stands. Members can differ in their site and coverage, and their own records have the known errors."], "members": [{"member": "bare Si(100), with buckled dimers (p(2×2))", "note": "1s of C in AlHMe2, bonded to 3 H and Al, and to Si of the surface; its sort is unchecked against measurements", "r²SCAN": 290.28, "HSE06": 290.27, "PBEsol": 290.2}, {"member": "Si(100)-(2×1), with one Cl on each dimer atom", "note": "1s of C in AlHMe2, bonded to 3 H and Al; its sort is unchecked against measurements", "r²SCAN": 288.11, "HSE06": 288.14, "PBEsol": 288.18}, {"member": "Si(100)-(2×1), with one OH and one H on each dimer, and every OH on the same side of the row", "note": "1s of C in AlHMe2, bonded to 3 H and Al; its sort is unchecked against measurements", "r²SCAN": 287.32, "HSE06": 287.35, "PBEsol": 287.39}], "agreement": {"margin": 0.1, "all methods": {"on_each_member's_sign": {"agree": 3, "disagree": 0}, "on_each_pair's_order": {"agree": 3, "disagree": 0}}, "HSE06 against r²SCAN": {"on_each_member's_sign": {"agree": 3, "disagree": 0}, "on_each_pair's_order": {"agree": 3, "disagree": 0}, "mean_difference": 0.0167, "mean_absolute_difference_as_percent_of_the_mean_size": 0.0, "mean_absolute_difference_in_changes_between_members_as_percent_of_their_mean_size": 1.4}, "PBEsol against r²SCAN": {"on_each_member's_sign": {"agree": 3, "disagree": 0}, "on_each_pair's_order": {"agree": 3, "disagree": 0}, "mean_difference": 0.02, "mean_absolute_difference_as_percent_of_the_mean_size": 0.0, "mean_absolute_difference_in_changes_between_members_as_percent_of_their_mean_size": 5.1}}}, {"quantity": "shift from free AlHMe2's C bonded to 3 H and Al, in eV", "methods_and_checks": ["Plane-wave PAW DFT in VASP 6.6.1, as the difference of total energies with and without a core hole, corrected on a surface for the hole's periodic images. Each functional takes the same structure, which r²SCAN+rVV10 in our DFT code relaxed, mostly from a learned potential's proposal. Each element's binding energies are tied to one measured line, so the functionals' agreement on their size shows little, and it's their changes between members that test them. The runs have a frozen core, and on our test molecules r²SCAN's 2p shifts of Al, Si, P and S were on average 6 to 7% larger than all-electron PySCF's, by up to 0.6 eV, and some metals' were off by as large a share or more. A small shift whose initial- and final-state parts nearly cancel can be off by a larger one. A member with unlike atoms of an element gives the sort that its note names. Unless the quantity names an element, that atom can be of another element from one member to the next, as the one that binds comes first. Outside metals each face has its own zero, its vacuum level, so a change of binding energy between faces includes that of their potentials, and spectra wouldn't show it as it stands. Members can differ in their site and coverage, and their own records have the known errors."], "members": [{"member": "bare Si(100), with buckled dimers (p(2×2))", "note": "1s of C in AlHMe2, bonded to 3 H and Al, and to Si of the surface; counted from free AlHMe2's C bonded to 3 H and Al; its sort is unchecked against measurements", "r²SCAN": 0.63, "HSE06": 0.59, "PBEsol": 0.45}, {"member": "Si(100)-(2×1), with one Cl on each dimer atom", "note": "1s of C in AlHMe2, bonded to 3 H and Al; counted from free AlHMe2's C bonded to 3 H and Al; its sort is unchecked against measurements", "r²SCAN": -1.54, "HSE06": -1.53, "PBEsol": -1.57}, {"member": "Si(100)-(2×1), with one OH and one H on each dimer, and every OH on the same side of the row", "note": "1s of C in AlHMe2, bonded to 3 H and Al; counted from free AlHMe2's C bonded to 3 H and Al; its sort is unchecked against measurements", "r²SCAN": -2.33, "HSE06": -2.32, "PBEsol": -2.36}], "agreement": {"margin": 0.1, "all methods": {"on_each_member's_sign": {"agree": 3, "disagree": 0}, "on_each_pair's_order": {"agree": 3, "disagree": 0}}, "HSE06 against r²SCAN": {"on_each_member's_sign": {"agree": 3, "disagree": 0}, "on_each_pair's_order": {"agree": 3, "disagree": 0}, "mean_difference": -0.00667, "mean_absolute_difference_as_percent_of_the_mean_size": 1.3, "mean_absolute_difference_in_changes_between_members_as_percent_of_their_mean_size": 1.7}, "PBEsol against r²SCAN": {"on_each_member's_sign": {"agree": 3, "disagree": 0}, "on_each_pair's_order": {"agree": 3, "disagree": 0}, "mean_difference": -0.08, "mean_absolute_difference_as_percent_of_the_mean_size": 5.3, "mean_absolute_difference_in_changes_between_members_as_percent_of_their_mean_size": 5.1}}}]}